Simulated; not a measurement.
{"formula": "NiRhP6", "space_group": "C2/m", "property": "orbital make-up of the electronic states", "method": {"name": "r²SCAN, with Löwdin's projections of the states", "program": "our DFT code", "known_error": "In our tests on 61 crystals, our DFT code and VASP agreed within 0.05 eV on a centre and 1 point on a share nine times in ten, but another choice of orbitals often changes a share by 10 to 60% of itself, and typically moves a centre by 0.1 eV, or by 0.3 for an early metal's d and 0.7 for a metal's p."}, "notes": ["Our DFT code projects the states on free atoms' orbitals, made orthogonal by Löwdin's method, and our own script averages over energy, so counts and shares are approximate.", "A shell's centre is the mean energy of the middle 80% of its filled states, over all its element's atoms, and its marks are the means around their 10% and 90% points. Its count includes its share of the bonds, so a formally empty shell has one too.", "Energies are from the Fermi level, and states are counted down to −12 eV, or −17 for P 3p. A shell may have gaps between its marks, so its centre is a mean and needn't be a level. Weight in a distant band can pull a mark far out, and the centre too.", "Densities of states are of both spins, and are converged to about 5%, except beside narrow peaks and in dips. Those at the Fermi level are averaged over about 0.1 eV, so beside a steep edge they take in its tail.", "The rest of the states lies in shells that aren't named, such as most elements' outer s, or in no orbital, as between the atoms. Most metals' empty p shells aren't projected on, so their neighbours' counts and shares take in part of that weight."], "caution": "The crystal's structure or ground state is in some doubt; see the notes after the results.", "values": {"filled_shells": {"Ni 3d": {"electrons_per_atom": 8.7, "centre_eV": -3.46, "lower_mark_eV": -5.3, "upper_mark_eV": -2.3}, "Rh 4d": {"electrons_per_atom": 8.1, "centre_eV": -4.12, "lower_mark_eV": -6.9, "upper_mark_eV": -2.5}, "P 3p": {"electrons_per_atom": 3.4, "centre_eV": -4.98, "lower_mark_eV": -10.2, "upper_mark_eV": -2.0}}, "states_at_the_fermi_level_per_eV_per_atom": 0.39, "mean_states_per_eV_per_atom_in_ranges_from_the_fermi_level": {"−1.5 to 0 eV": 0.16, "−0.3 to 0 eV": 0.35, "0 to 0.3 eV": 0.37, "0 to 1.5 eV": 0.37}, "shares_at_the_fermi_level_percent": {"P 3p": 43, "Ni 3d": 28, "Rh 4d": 10, "the rest": 19}, "states_at_the_fermi_level_per_eV_per_atom_of_its_element": {"Ni 3d": 0.87, "Rh 4d": 0.32, "P 3p": 0.22}}, "structure": {"cell": {"a": 11.185, "b": 7.921, "c": 7.924, "beta": 134.86}, "sites": [["Ni", "4e", 0.25, 0.25, 0], ["Rh", "4f", 0.25, 0.25, 0.5], ["P", "4i", 0.1421, 0, 0.2793], ["P", "4i", 0.1463, 0, 0.002], ["P", "8j", 0.0033, 0.3597, 0.8589], ["P", "8j", 0.1407, 0.1446, 0.6454]], "relaxed_in": "r²SCAN", "starting_structure": "a calculated one from the Alexandria database"}, "ground_state": {"method": "r²SCAN", "program": "our DFT code", "energy_above_hull_meV_per_atom": 27, "magnetic_order": "ferromagnetic", "kind_of_order_is_decided_in_this_method": false}, "notes_on_the_results": {"notes": ["Within 1.5 eV of the Fermi level the density of states, per eV and atom and averaged over about 0.1 eV, is highest (0.46) at +1.15 eV. Within 1.5 eV of the Fermi level it is lowest (0.045) at −0.75 eV.", "The remaining notes are on the crystal's structure and ground state.", "DFT often gives a metal weak moments that the real one lacks, so this one's may not be real."]}, "run_times": {"this_property": ["Our DFT code, r²SCAN single point with density of states (16 atoms, 7×7×7 k-mesh, 12×12×12 k-mesh for the density of states, spin-polarised): 3.0 min on 16 vCPUs (AMD EPYC)."]}}